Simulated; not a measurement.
{"formula": "SrCr2As2", "space_group": "I4/mmm", "property": "altermagnetism and spin splitting", "method": {"name": "r²SCAN", "program": "dft", "known_error": "Its classing of a given order agreed with a second analysis for all 137 antiferromagnets in our tests, so it is as sure as the calculated order and structure."}, "notes": ["These values belong to the calculated collinear order, which may well not be the real one, and another order would have others.", "In the calculated order, spins are opposed in all of the Cr–Cr pairs at 2.89 Å and in none at 4.09 Å. The real crystal's pattern can be another.", "The remaining notes are on the crystal's structure and ground state.", "r²SCAN can give a metal moments that are too large, or that the real one lacks, and can choose the wrong order.", "r²SCAN's large moments on Cr made several metals' volumes over 5% too large in our tests."], "structure": {"cell": {"a": 4.092, "c": 12.479}, "sites": [["Sr", "2a", 0, 0, 0], ["Cr", "4d", 0, 0.5, 0.25], ["As", "4e", 0, 0, 0.3677]], "relaxed_in": "r²SCAN", "starting_structure": "a calculated one from the Materials Project"}, "values": {"is_altermagnet": false, "largest_spin_moment_within_a_sphere_μB": 3.13}, "measured": ["Measured: ordered moment 1.9 μB (polycrystal, for Cr, 12 K, neutron powder diffraction)."], "ground_state": {"method": "r²SCAN", "program": "dft", "energy_above_hull_meV_per_atom": 0, "magnetic_order": "antiferromagnetic"}, "notes_on_the_results": {"notes": ["It isn't an altermagnet, since a translation takes one spin's atoms to the other's, which makes the two spins' bands the same at every k-point. None of the orders that were searched is one."]}}